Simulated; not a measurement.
{"formula": "BaMg2RhIn", "space_group": "P4/mmm", "property": "orbital make-up of the electronic states", "method": {"name": "r²SCAN, with Löwdin's projections of the states", "program": "our DFT code", "known_error": "In our tests on 61 crystals, our DFT code and VASP agreed within 0.05 eV on a centre and 1 point on a share nine times in ten, but another choice of orbitals often changes a share by 10 to 60% of itself, and typically moves a centre by 0.1 eV, or by 0.3 for an early metal's d and 0.7 for a metal's p."}, "notes": ["Our DFT code projects the states on free atoms' orbitals, made orthogonal by Löwdin's method, and our own script averages over energy, so counts and shares are approximate.", "A shell's centre is the mean energy of the middle 80% of its filled states, over all its element's atoms, and its marks are the means around their 10% and 90% points. Its count includes its share of the bonds, so a formally empty shell has one too.", "Energies are from the Fermi level, and states are counted down to −12 eV, or −17 for Ba 5p, In 5s and In 5p. A shell may have gaps between its marks, so its centre is a mean and needn't be a level. Weight in a distant band can pull a mark far out, and the centre too.", "Densities of states are of both spins, and are converged to about 5%, except beside narrow peaks and in dips. Those at the Fermi level are averaged over about 0.1 eV, so beside a steep edge they take in its tail.", "The rest of the states lies in shells that aren't named, such as most elements' outer s, or in no orbital, as between the atoms. Most metals' empty p shells aren't projected on, so their neighbours' counts and shares take in part of that weight.", "The empty d shell of Ba is projected on for the shares, and not for the counts.", "The d shell of Ba is wide enough to take in part of the neighbours' states, so its weight at the Fermi level can be too high.", "These states are calculated without spin–orbit coupling, which would split Ba 5p and In 5p."], "caution": "The crystal's structure or ground state is in some doubt; see the notes after the results.", "structure": {"cell": {"a": 5.104, "c": 5.181}, "sites": [["Ba", "1a", 0, 0, 0], ["Mg", "2e", 0, 0.5, 0.5], ["Rh", "1d", 0.5, 0.5, 0.5], ["In", "1c", 0.5, 0.5, 0]], "relaxed_in": "r²SCAN", "starting_structure": "a calculated one from the Alexandria database"}, "values": {"filled_shells": {"Ba 5p": {"electrons_per_atom": 6.0, "centre_eV": -14.2, "lower_mark_eV": -14.4, "upper_mark_eV": -14.1}, "Rh 4d": {"electrons_per_atom": 8.8, "centre_eV": -2.36, "lower_mark_eV": -3.1, "upper_mark_eV": -1.7}, "In 5s": {"electrons_per_atom": 1.5, "centre_eV": -5.44, "lower_mark_eV": -6.4, "upper_mark_eV": -2.9}, "In 5p": {"electrons_per_atom": 2.9, "centre_eV": -1.88, "lower_mark_eV": -4.1, "upper_mark_eV": -0.3}}, "states_at_the_fermi_level_per_eV_per_atom": 0.52, "mean_states_per_eV_per_atom_in_ranges_from_the_fermi_level": {"−1.5 to 0 eV": 0.42, "−0.3 to 0 eV": 0.5, "0 to 0.3 eV": 0.51, "0 to 1.5 eV": 0.45}, "shares_at_the_fermi_level_percent": {"Ba 5d": 42, "In 5p": 20, "Rh 4d": 17, "the rest": 20}, "states_at_the_fermi_level_per_eV_per_atom_of_its_element": {"Ba 5d": 1.09, "Rh 4d": 0.44, "In 5s": 0.012, "In 5p": 0.53}}, "ground_state": {"method": "r²SCAN", "program": "our DFT code", "energy_above_hull_meV_per_atom": 66, "magnetic_order": "ferromagnetic"}, "notes_on_the_results": {"notes": ["Within 1.5 eV of the Fermi level the density of states, per eV and atom and averaged over about 0.1 eV, is highest (0.55) at +0.45 eV. Within 1.5 eV of the Fermi level it is lowest (0.33) at −1.15 eV.", "The remaining notes are on the crystal's structure and ground state.", "DFT often gives a metal weak moments that the real one lacks, so this one's may not be real."]}, "run_times": {"this_property": ["Our DFT code, r²SCAN single point with density of states, 2 runs (5 atoms, 7×7×7 k-mesh, 13×13×13 k-mesh for the density of states, spin-polarised): 23 to 26 s each on 16 vCPUs (AMD EPYC).", "Of these, the runs added for the analysis of the shells (methods run: r²SCAN) used 6.1 vCPU-minutes.", "Of these, the runs added for the analysis of the Fermi level (methods run: r²SCAN) used 6.9 vCPU-minutes.", "A calculation may also rest on runs that weren't added for it."]}}